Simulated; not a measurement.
{"formula": "Rh2Ge3Se3", "space_group": "R-3", "property": "band gap under pressure", "method": {"name": "r²SCAN, from cells of slightly less and more volume with the shape and atoms relaxed, at 0 K", "program": "dft", "known_error": "In our tests of r²SCAN on nine mostly stiff crystals without moments, the gap's dE/d ln V was on average 1.0 eV from the measured one and its dE/dP 7 meV per GPa, though a soft crystal's error per GPa can be many times that."}, "caution": "Some of these results are doubtful; see the notes after them.", "values": {"gap_slope_with_pressure_meV_per_GPa": null, "gap_slope_with_log_volume_eV": null, "least_direct_gap_slope_with_log_volume_eV": -2.27, "hydrostatic_bulk_modulus_GPa": 110}, "structure": {"cell": {"a": 12.125, "c": 14.93}, "sites": [["Rh", "6c", 0, 0, 0.2469], ["Rh", "18f", 0.0011, 0.4973, 0.2491], ["Ge", "18f", 0.0106, 0.174, 0.8391], ["Ge", "18f", 0.0587, 0.6036, 0.106], ["Se", "18f", 0.0242, 0.1866, 0.3338], ["Se", "18f", 0.0509, 0.597, 0.5966]], "relaxed_in": "r²SCAN", "starting_structure": "a calculated one from the Materials Project"}, "ground_state": {"method": "r²SCAN", "program": "dft", "energy_above_hull_meV_per_atom": 0, "band_gap_eV": 0.65, "magnetic_order": "none"}, "notes_on_the_results": {"notes": ["With 2% less and more volume (steps of 0.02 in ln V), and the shape and atoms relaxed, the pressure changes by +2.32 and −2.10 GPa, which is a bulk modulus of 110 GPa. Each 1% of volume changes a by 0.34% and c by 0.32%.", "The r²SCAN gap changes by +32 meV when squeezed and by −44 meV when stretched. Those make no single slope, as the bottom of the conduction bands moves to another k-point when squeezed. The squeezed side alone gives a dE/d ln V of −1.60 eV and the stretched side −2.19, and neither counts as a result.", "The least direct gap changes by +47 meV when squeezed and by −44 meV when stretched, so its dE/d ln V is −2.27 eV and its dE/dP is 20.6 meV per GPa.", "The remaining notes are on the crystal's structure and ground state.", "At its size, the gap in r²SCAN is typically 20 to 40% too narrow, by our tests, and can be under half the real one."]}, "run_times": {"this_property": ["r²SCAN relaxation in a fixed cell, 5 runs (32 atoms, 54 k-points): from 17 s (1 step) to 40 s (4 steps) on 16 vCPUs (AMD EPYC), summing to 2.5 min.", "r²SCAN single point with band energies, 3 runs (32 atoms): from 14 s (50 k-points, bands at 8 k-points) to 18 s (54 k-points, bands at 9 k-points) on 16 vCPUs (AMD EPYC), summing to 49 s.", "Together these used 54 vCPU-minutes."]}}